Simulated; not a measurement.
{"film": "amorphous In–Ga–Zn oxide (In:Ga:Zn = 1:1:4)", "defect": "an oxygen vacancy", "method": "Plane-wave PAW DFT in VASP 6.6.1, with the potentials In_d, Ga_d_GW, Zn, O and H, at 450 eV, in a periodic amorphous cell of about 72 metal atoms, made self-consistent at the one k-point (¼, ¼, ¼). Each run begins with a rough one in PBEsol, which in a charged cell gives a BRMIX warning, as it starts from neutral atoms. Every run is a single point at a structure that r²SCAN relaxed in our DFT code, in a cell that a learned potential had quenched. A defect's structure is a minimum from a search about one site. It needn't be the lowest there, nor its charge the stable one. The cell has one defect for about 100 O, and a uniform background cancels any charge. Its O are matched to the perfect film's by the least movement, which also names any vacant site, and a distance from the defect is from the nearest of that site and its H. The O K edge is the absorption of X-rays by one O's 1s electron, in the dipole approximation, as the mean of three polarisations. The cell is made self-consistent, without spin, with a whole 1s electron or half of one taken from that O and from the cell, in the meta-GGA r²SCAN or LAK. With that density held, the empty levels are found at four special k-points. A line's energy is its level, plus the cost in total energy of the whole hole in the same functional, plus one constant for each method, which puts crystalline ZnO's highest peak at 537.6 eV, the median of seven published spectra, which span 1.1 eV. Lines are Gaussians, 1 eV wide at half height, and there are no vibrations or excitations of a second electron. Everything is for 528 to 548 eV. The edge is where the cross-section first reaches 0.25 Mb, the mean energy is weighted by it, and a peak is a maximum that stands out by 3% of the highest. An initial-state shift is the depth of r²SCAN's 1s level with no hole, less the mean in the perfect cell. For that, the levels of the half of the atoms that lie furthest from the defect are aligned with the perfect cell's. The O is the hydroxyl's, or at a vacancy the one within 4 Å whose level the vacancy changes most, up or down. It's compared with the O at the same site of the perfect film. A film's spectrum would be the mean over all its O. The initial-state shifts aren't corrected for the charged defect's periodic images or background. In, Ga and Zn count as bonded to O within 2.65, 2.35 and 2.5 Å, and to H within 2.45, 2.2 and 2.25, and H to O within 1.3.", "film's_making": "The film is modelled by 6 cubic, periodic and stoichiometric cells of 156 atoms, with no surface and no hydrogen of their own. A learned potential cooled each from a melt, at 10 K/ps from 1,900 to 700 K, at no pressure. 2 more of this film's cells were dropped for beginning to crystallise. r²SCAN relaxed the cells to zero pressure, though a cube keeps a shear stress of about 1 GPa, and aged them: it put a vacancy (neutral, and +2) or a proton at each O, or a hydride beside each metal atom, relaxed, undid that and relaxed again, and kept any form that was over 0.04 eV lower with no O–O or metal–metal bond. A wider search can still find lower ones. A sputtered or ALD film isn't made so, and its structure may differ.", "known_errors": "At three sites in r²SCAN with a whole hole, a 3×3×3 mesh in place of the four k-points changed the cross-section by 1% on average, and moved the edge and peaks by at most 0.1 eV, though a faint peak can come or go. No larger cell was tried, and no second code has repeated a spectrum.", "lab_check": "Six measured peaks of crystalline β-Ga₂O₃, In₂O₃ and Mg(OH)₂ were compared with our nearest ones. On the scale that we had fixed beforehand, from the highest peaks of ZnO and MgO, r²SCAN's with a whole hole were 1.0 eV off on average, or 30% of the peaks' spacing, which misses our bar of 15%. That matched different peaks of MgO, so after seeing the spectra we set the scale here on ZnO alone. On it the miss is 0.5 eV (15%) with a whole hole in either functional, which is no fresh test. Half a hole does as well on the oxides, but gives no separate first peak in the hydroxide. The heights weren't checked, and we found no measured spectrum of a film like these or of a defect.", "series": "O K edges: oxygen vacancies in amorphous In–Ga–Zn oxide (In:Ga:Zn = 1:1:4)", "cell": {"name": "cell 4, site 133", "atoms_with_no_defect": "In12 Ga12 Zn48 O84", "side_Å": 12.52, "film's_density_g/cm³": 5.7}, "charge": "+2", "metals_about_the_vacant_site_in_the_perfect_film": "Zn4", "atoms_within_4_Å_of_the_defect_or_described_below,_by_their_numbers_in_this_cell,_xyz_in_Å": "the vacant site: 0.00 0.00 0.00; O 110: -0.04 -1.21 -1.51; Zn 33: 1.68 -0.22 -1.13; Zn 48: -1.70 -1.18 -0.27; Zn 63: -0.25 1.45 1.59; O 134: 0.49 -0.33 2.36; O 106: 2.23 -1.37 0.53; Zn 56: 0.77 -2.16 1.59; O 104: -0.77 -2.82 0.58; O 124: -2.65 -0.62 1.30; O 99: 2.27 1.68 -1.16; O 138: 0.80 2.93 0.99; O 133: -2.04 2.27 1.05; Zn 49: 0.42 -3.14 -1.00; Zn 67: 0.79 3.06 -1.02; Zn 64: -1.36 -0.81 -2.96; O 108: -2.90 -0.59 -1.79; In 3: 3.16 -0.13 1.94; O 152: -2.34 2.47 -1.85; O 81: 2.95 -1.37 -2.17; Ga 13: -0.22 0.24 3.98; O 74: 1.45 0.62 -3.67", "O": "atom 110", "is": "the most changed O within 4 Å", "neighbours_(and_how_many_O_each_metal_has)": "Zn at 2.01 Å (4 O), Zn at 2.02 Å (4 O), Zn at 2.05 Å (4 O), Zn at 2.07 Å (4 O)", "from_the_defect_Å": 1.93, "in_the_perfect_film": "Zn at 1.98 Å (4 O), Zn at 1.98 Å (4 O), Zn at 2.04 Å (5 O), In at 2.27 Å (6 O)", "moved_from_there_Å": 1.17, "initial-state_shift_in_r²SCAN_eV": 0.16, "of_which_the_change_from_the_perfect_film_eV": 0.56, "absorption_in_the_perfect_film": {"cross-section_in_Mb_at_every_0.5_eV_from_528_eV": {"r²SCAN, whole hole": "0.00 0.00 0.00 0.00 0.01 0.03 0.09 0.19 0.32 0.48 0.67 0.89 1.04 1.03 0.80 0.63 0.61 0.64 0.73 0.84 0.88 0.87 0.78 0.66 0.56 0.51 0.54 0.53 0.45 0.37 0.36 0.39 0.39 0.36 0.33 0.32 0.32 0.32 0.31 0.31 0.32", "r²SCAN, half a hole": "0.00 0.00 0.00 0.01 0.03 0.08 0.16 0.25 0.34 0.46 0.65 0.87 1.08 1.06 0.84 0.72 0.67 0.73 0.87 0.96 1.05 1.09 1.00 0.81 0.69 0.70 0.71 0.65 0.54 0.49 0.51 0.52 0.46 0.42 0.40 0.39 0.38 0.36 0.34 0.36 0.39", "LAK, whole hole": "0.00 0.00 0.00 0.00 0.01 0.04 0.11 0.21 0.34 0.50 0.70 0.89 1.01 0.97 0.73 0.59 0.59 0.62 0.71 0.82 0.85 0.83 0.75 0.63 0.54 0.49 0.52 0.51 0.43 0.37 0.36 0.38 0.38 0.34 0.32 0.32 0.32 0.32 0.31 0.31 0.32"}, "peaks_in_eV_(and_Mb)": {"r²SCAN, whole hole": "534.2 (1.06), 538.1 (0.89), 541.2 (0.55), 543.8 (0.39)", "r²SCAN, half a hole": "534.2 (1.11), 538.4 (1.09), 540.8 (0.72)", "LAK, whole hole": "534.2 (1.03), 538.0 (0.85), 541.2 (0.53)"}, "edge_eV": {"r²SCAN, whole hole": 531.74, "r²SCAN, half a hole": 531.51, "LAK, whole hole": 531.68}, "mean_energy_eV": {"r²SCAN, whole hole": 538.45, "r²SCAN, half a hole": 538.66, "LAK, whole hole": 538.42}}, "absorption_with_the_defect": {"cross-section_in_Mb_at_every_0.5_eV_from_528_eV": {"r²SCAN, whole hole": "0.00 0.00 0.00 0.00 0.00 0.01 0.07 0.23 0.43 0.60 0.75 0.88 1.09 1.24 1.12 0.82 0.64 0.56 0.53 0.52 0.56 0.59 0.52 0.46 0.47 0.50 0.52 0.54 0.57 0.57 0.54 0.52 0.51 0.50 0.43 0.34 0.31 0.32 0.32 0.35 0.37", "r²SCAN, half a hole": "0.00 0.00 0.00 0.00 0.02 0.06 0.17 0.32 0.44 0.56 0.69 0.83 1.09 1.38 1.29 1.00 0.83 0.74 0.66 0.66 0.72 0.69 0.60 0.57 0.59 0.59 0.61 0.66 0.68 0.66 0.65 0.66 0.67 0.59 0.47 0.41 0.39 0.36 0.38 0.41 0.42", "LAK, whole hole": "0.00 0.00 0.00 0.00 0.00 0.02 0.10 0.29 0.49 0.63 0.75 0.89 1.12 1.21 1.02 0.73 0.58 0.52 0.51 0.49 0.54 0.57 0.50 0.44 0.44 0.48 0.50 0.53 0.55 0.55 0.53 0.51 0.50 0.48 0.41 0.33 0.31 0.31 0.31 0.34 0.37"}, "peaks_in_eV_(and_Mb)": {"r²SCAN, whole hole": "534.5 (1.24), 538.4 (0.59), 542.2 (0.57)", "r²SCAN, half a hole": "534.6 (1.40), 538.1 (0.72), 541.9 (0.68)", "LAK, whole hole": "534.4 (1.21), 538.4 (0.57), 542.3 (0.55)"}, "edge_eV": {"r²SCAN, whole hole": 531.56, "r²SCAN, half a hole": 531.27, "LAK, whole hole": 531.41}, "mean_energy_eV": {"r²SCAN, whole hole": 538.53, "r²SCAN, half a hole": 538.67, "LAK, whole hole": 538.45}}, "change_from_the_perfect_film_eV": {"edge": {"r²SCAN, whole hole": -0.18, "r²SCAN, half a hole": -0.24, "LAK, whole hole": -0.28}, "mean energy": {"r²SCAN, whole hole": 0.08, "r²SCAN, half a hole": 0.02, "LAK, whole hole": 0.03}}, "run_times": ["r²SCAN ground state, with core levels and field gradients, in VASP, 2 runs (155 to 156 atoms): 666 to 846 s each on 16 vCPUs (AMD EPYC, Intel Xeon).", "r²SCAN single point with a core hole, and its absorption at that density, in VASP, 2 runs (155 to 156 atoms): 1,688 to 2,120 s each on 16 vCPUs (AMD EPYC, Intel Xeon).", "r²SCAN single point with half a core hole, and its absorption at that density, in VASP, 2 runs (155 to 156 atoms): 1,690 to 1,875 s each on 16 vCPUs (Intel Xeon).", "LAK single point with a core hole, and its absorption at that density, in VASP, 2 runs (155 to 156 atoms): 1,358 to 1,618 s each on 16 vCPUs (AMD EPYC, Intel Xeon).", "LAK ground state, with core levels and field gradients, in VASP, 2 runs (155 to 156 atoms): 518 to 675 s each on 16 vCPUs (AMD EPYC, Intel Xeon)."]}